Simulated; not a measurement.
{"formula": "RbTbSe2", "space_group": "R-3m", "property": "relaxed structure and ground state", "method": {"name": "r²SCAN+rVV10", "program": "our DFT code", "in_general": "The crystal is relaxed with density functional theory in our DFT code, a plane-wave PAW code, using r²SCAN+rVV10, with spin. That is r²SCAN, a meta-GGA functional, with the nonlocal rVV10 term for dispersion forces. DFT starts from a learned potential's guess (PET-MAD or PET-OMat) where that lies near the starting structure, and from the starting structure too where the guess goes far. A few collinear magnetic orders are tried wherever a moment survives, and the relaxation keeps the starting symmetry unless such an order lowers it. All this is at 0 K, for perfectly ordered crystals, without zero-point energy, spin–orbit coupling or a Hubbard U.", "caveats": ["Holding 4f in the core leaves false steps in formation energy. Beyond La's own error against measurement, our sesquioxides in plain r²SCAN are bound too weakly by 0.4 eV for each Pr, 0.25 for Nd and 0.1 for Sm, and too strongly by up to 0.1 for Tb to Er and 0.2 for Tm.", "The steps are smaller in alloys. The energy above competing phases mostly cancels these steps. A frozen 4f shell overstates the lanthanides' contraction. In our r²SCAN tests against measured cells, insulators' volumes were typically 2% too large with Pr or Nd and 1 to 2% too small with Dy to Tm, against 0.5% too large with Y, La or Lu.", "Our PAW files hold the 4f electrons of Tb in the core, as those of a trivalent ion, so its 4f moments and levels are left out unless a method treats that shell by name."]}, "notes": ["Tb is calculated as trivalent, with its 4f electrons held in the core, so their moment and levels are left out. Its PAW file is pslibrary's, regenerated by Quantum ESPRESSO 7.5's atomic code with an added f projector that was set by agreement with VASP.", "Holding 4f in the core leaves false steps in formation energy. Beyond La's own error against measurement, our sesquioxides in plain r²SCAN are bound too weakly by 0.4 eV for each Pr, 0.25 for Nd and 0.1 for Sm, and too strongly by up to 0.1 for Tb to Er and 0.2 for Tm. Gd's and Lu's, with 4f in the valence, are 0.15 and 0.2 too weak on that scale. The steps are smaller in alloys. The energy above competing phases mostly cancels these steps. A frozen 4f shell overstates the lanthanides' contraction. In our r²SCAN tests against measured cells, insulators' volumes were typically 2% too large with Pr or Nd and 1 to 2% too small with Dy to Tm, against 0.5% too large with Y, La or Lu."], "values": {"volume_Å3_per_atom": 30.27, "density_g_per_cm3": 5.52, "band_gap_eV": 2.21, "least_direct_gap_eV": 2.95, "magnetic_order_without_4f_moments": "none"}, "structure": {"cell": {"a": 4.207, "c": 23.691}, "sites": [["Rb", "3a", 0, 0, 0], ["Tb", "3b", 0, 0, 0.5], ["Se", "6c", 0, 0, 0.2327]], "relaxed_in": "r²SCAN+rVV10", "starting_structure": "a measured one from the Crystallography Open Database", "before_relaxation": {"space_group": "R-3m", "cell": {"a": 4.22, "c": 23.631}, "sites": [["Rb", "3a", 0, 0, 0], ["Tb", "3b", 0, 0, 0.5], ["Se", "6c", 0, 0, 0.2327]]}}, "measured": ["Measured at 153 K: a = 4.220 Å and c = 23.631 Å (Deng et al., Inorganic Chemistry, 2002; COD 4318775). The relaxed volume is 0.4% smaller. In the measured cell, the relaxed fractional coordinates put every atom within 0.01 Å of its measured place."], "notes_on_the_results": {"notes": ["Relaxed RbTbSe₂: space group R-3m, 4 atoms in the primitive cell, 30.27 Å³ per atom, 5.52 g/cm³", "Neighbours: Rb has 6 Se at 3.40 Å [RbSe₆ octahedron, angles 76 to 104°]. Tb has 6 Se at 2.89 Å [TbSe₆ octahedron, angles 87 to 93°]. Se has 3 Tb at 2.89 Å and 3 Rb at 3.40 Å.", "Formation energy: −2.043 eV per atom, from bcc Rb (space group Im-3m), hcp Tb (space group P6_3/mmc; taken without spin, though weak 5d moments would lower it by about 20 meV per atom) and trigonal Se (space group P3_121).", "Magnetism: no moments survive from a start with parallel spins. Tb's 4f moment is left out, since its 4f electrons are held in the core.", "Band gap (r²SCAN+rVV10): 2.21 eV, indirect, from Γ to the zone-boundary point k = (0, 0.5, 1). The least direct gap is 2.95 eV, at the zone-boundary point k = (0, 0.5, 1). Here k is in the reciprocal axes of the conventional cell."]}, "run_times": {"this_calculation": ["Our DFT code, r²SCAN+rVV10 single point, 2 runs (4 atoms): 6 s (392 k-points) and 7 s (100 k-points, spin-polarised) on 4 vCPUs (AMD EPYC).", "Our DFT code, r²SCAN+rVV10 relaxation (4 atoms, 100 k-points, 5 steps): 10 s on 4 vCPUs (AMD EPYC).", "Our DFT code, r²SCAN+rVV10 single point with band energies, 2 runs (4 atoms, 100 k-points): 5 s (bands at 68 k-points) and 5 s (bands at 8 k-points) on 4 vCPUs (AMD EPYC).", "Together these used 2.2 vCPU-minutes."]}}